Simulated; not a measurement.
{"reaction": "SeHMe → SeMe + H", "what": "Loss of H from hydrido(methyl)selenium as a radical, in the gas", "ligands": {"Me": "methyl"}, "about": "Each species is calculated as one uncharged molecule in vacuum, in its lowest form found, whatever its form in a real solid, liquid or vapour. Molecules are chosen to fill series, and some have never been made.", "series": ["Loss of H from MHMe as a radical, in the gas", "Loss of X from SeMeX as a radical, in the gas", "Loss of H from SeHZ as a radical, in the gas"], "method": {"program": "The DFT code, in Gaussian basis sets, with all electrons and scalar relativity (X2C).", "structures": "Shapes, conformers and spins were searched with the learned potential OrbMol-v2. The lowest few of each spin were then relaxed in PBE0-D3(BJ), which also gave the harmonic vibrations. That used x2c-TZVPPall on C and H, and the energies' basis on other atoms.", "energies": "Single points on those structures, each with a search for lower electronic states, in x2c-TZVPPall (quadruple zeta from K on) with added diffuse functions, and with no counterpoise correction. Open shells are unrestricted, and so is a singlet where that lowers it. Each species has the spin that is lowest in ωB97M-V, which is the main method. ωB97M(2) is a double hybrid.", "CCSD(T)": "On restricted Hartree–Fock orbitals, in x2c-TZVPPall, plus MP2's change on going to x2c-QZVPPall with added diffuse functions. Hf to Hg instead have cc-pwCVTZ-PP and cc-pwCVQZ-PP, with core potentials. The valence is correlated, with any shells just under it, and the rest is frozen. It isn't extrapolated to a complete basis.", "thermal_terms": "An ideal gas at 1 bar, of rigid rotors with PBE0-D3(BJ)'s unscaled harmonic vibrations. The entropy of modes under about 100 cm⁻¹ is damped by Grimme's formula. Only one conformer counts, so entropies and free energies of floppy molecules are rough. All the methods share these terms, and the spin–orbit shift.", "charges_and_bond_orders": "Intrinsic charges and spin populations come from the DFT code's own form of intrinsic atomic orbitals, and bond orders are Wiberg–Mayer indices in similar orbitals.", "spin_orbit_coupling": "Only degenerate radicals' first-order lowering is counted, from their PBE0 orbitals, or for a free atom from the DFT code's built-in PBE atom."}, "check_against_measurements": "On 36 measured main-group bond enthalpies (nearly all to H, halogens or alkyls, and none of them to Ga or In), ωB97M-V is off by a mean of 10 kJ/mol (3.1%), and passes the marks that were set beforehand. Its changes between like molecules are 18% off, and 40 of the 40 clear ones have the right sign. The other methods' mean errors are PBE0-D3(BJ) 4.7% on 39, r²SCAN-D4 5.4% on 39, ωB97M(2) 3.3%, CCSD(T) 3.3% on 38. Cases that the two ωB97M functionals were probably fitted to don't count for those.", "check_of_the_search": "Of 139 random reactions that were searched again, with 2.5 times the effort and other random starts, 0 of 263 species and 2 of 32 saddles came out over 4 kJ/mol lower. The largest fall in a barrier was 41 kJ/mol (13%). The reaction enthalpies moved by a mean of 0.1 kJ/mol (0.04%). That leaves out 1 whose repeat hadn't ended.", "products_less_reactants": {"enthalpy_at_298_K_kJ_per_mol": {"ωB97M-V": 309.3, "PBE0-D3(BJ)": 305.6, "r²SCAN-D4": 308.7, "ωB97M(2)": 315.5, "CCSD(T)": 315.8}, "agreement": "The 5 values agree on its sign. They span 10 kJ/mol, or 3% of ωB97M-V's.", "its_parts_kJ_per_mol": {"ωB97M-V electronic energy": 339.4, "spin–orbit shift": -10.4, "PBE0-D3(BJ) zero-point energy": -24.7, "heating to 298 K": 4.9}, "PBE0-D3(BJ)_entropy_at_298_K_J_per_mol_K": 101, "ωB97M-V_Gibbs_energy_at_1_bar_kJ_per_mol": {"298 K": 279, "500 K": 258, "700 K": 236}, "D3(BJ)_dispersion's_part_of_PBE0's_value_kJ_per_mol": 1.5}, "the_broken_bond_in_PBE0-D3(BJ)": {"ligand": "H", "distances_Å": {"Se–H": 1.466}, "bond_order": 0.98, "relaxed_force_constant_N_per_m": 346, "ligand's_intrinsic_charge_e": 0.07, "ligand's_Bader_charge_e": -0.11, "electronic_energy_to_part_the_unrelaxed_fragments_kJ_per_mol": 335, "their_relaxation_afterwards_kJ_per_mol": {"the rest": 0, "the ligand": 0}}, "ceilings_on_the_rate": {"method": "A rough ceiling, as no path was searched: the equilibrium constant, times the rate at which the two products would rejoin if every collision of hard spheres 5 Å across did so, and at most kT/h. A barrier to rejoining, a change of spin or the need to line up makes the real rate lower, perhaps by powers of ten. It's the forward rate alone, in the high-pressure limit, so a small molecule at a reactor's pressure can be far slower, and a surface far faster. The rates aren't checked against measurements, and an error of 10 kJ/mol changes one 8-fold at 300 °C. The methods share their entropies, whose error can be tenfold too, and isn't in the spread.", "200 °C": {"log10_of_the_rate_per_s": {"ωB97M-V": -18.2, "PBE0-D3(BJ)": -17.8, "r²SCAN-D4": -18.2, "ωB97M(2)": -18.9, "CCSD(T)": -18.9}, "spread_across_methods_in_powers_of_ten": 1.1, "in_ωB97M-V": {"set_by": "the products' parting", "ΔH_kJ_per_mol": 312, "log10_of_the_prefactor_of_exp(−ΔH/RT)_per_s": 16.2}}, "300 °C": {"log10_of_the_rate_per_s": {"ωB97M-V": -12.3, "PBE0-D3(BJ)": -11.9, "r²SCAN-D4": -12.2, "ωB97M(2)": -12.8, "CCSD(T)": -12.8}, "spread_across_methods_in_powers_of_ten": 0.9, "in_ωB97M-V": {"set_by": "the products' parting", "ΔH_kJ_per_mol": 313, "log10_of_the_prefactor_of_exp(−ΔH/RT)_per_s": 16.2}}, "400 °C": {"log10_of_the_rate_per_s": {"ωB97M-V": -8.0, "PBE0-D3(BJ)": -7.8, "r²SCAN-D4": -8.0, "ωB97M(2)": -8.5, "CCSD(T)": -8.5}, "spread_across_methods_in_powers_of_ten": 0.8, "in_ωB97M-V": {"set_by": "the products' parting", "ΔH_kJ_per_mol": 314, "log10_of_the_prefactor_of_exp(−ΔH/RT)_per_s": 16.3}}}, "species": [{"species": "SeHMe", "name": "hydrido(methyl)selenium", "formula": "CH4Se", "spin": "singlet", "starts_relaxed": {"by the learned potential": 24, "by DFT, until clearly higher": 3}, "in_PBE0-D3(BJ)": {"bonds_to_the_centre": [{"ligand": "H", "count": 1, "distances_Å": {"Se–H": 1.466}, "bond_order": 0.98, "relaxed_force_constant_N_per_m": 346, "ligand's_intrinsic_charge_e": 0.07}, {"ligand": "Me", "count": 1, "distances_Å": {"Se–C": 1.948}, "bond_order": 1.02, "relaxed_force_constant_N_per_m": 259, "ligand's_intrinsic_charge_e": -0.05}], "angles_degrees": {"C–Se–H": [95]}, "centre's_charge_e": {"intrinsic": -0.02, "Bader": 0.17}, "dipole_moment_D": 1.36, "highest_filled_level_eV": -6.49, "orbital_gap_eV": 6.06, "zero_point_energy_kJ_per_mol": 117.0, "entropy_at_298_K_J_per_mol_K": 268, "strongest_harmonic_infrared_bands_[cm⁻¹,km/mol]": [[915, 7], [1004, 13], [1475, 8], [2428, 18], [3081, 15]], "atoms_Å": "Se 0.000 0.000 0.000; H -1.456 -0.031 -0.170; C -0.039 0.921 1.716; H -0.501 1.900 1.613; H -0.560 0.323 2.459; H 1.001 1.041 2.013"}}, {"species": "SeMe", "name": "methylselenium", "formula": "CH3Se", "spin": "doublet", "⟨S²⟩_in_ωB97M-V": 0.753, "starts_relaxed": {"by the learned potential": 16, "by DFT, until clearly higher": 3}, "in_PBE0-D3(BJ)": {"bonds_to_the_centre": [{"ligand": "Me", "count": 1, "distances_Å": {"Se–C": 1.932}, "bond_order": 1.06, "relaxed_force_constant_N_per_m": 264, "ligand's_intrinsic_charge_e": -0.04}], "centre's_charge_e": {"intrinsic": 0.04, "Bader": 0.06}, "centre's_intrinsic_spin_population": 0.99, "dipole_moment_D": 1.49, "highest_filled_level_eV": -6.3, "orbital_gap_eV": 2.54, "zero_point_energy_kJ_per_mol": 92.3, "entropy_at_298_K_J_per_mol_K": 254, "strongest_harmonic_infrared_bands_[cm⁻¹,km/mol]": [[520, 29], [1366, 6], [1459, 12], [3056, 5], [3144, 7]], "atoms_Å": "Se 0.000 0.000 0.000; C -0.362 -0.458 -1.841; H -1.317 -0.046 -2.160; H 0.434 0.002 -2.432; H -0.327 -1.535 -1.984"}}, {"species": "H", "name": "hydrogen atom", "formula": "H", "smiles": "[H]", "spin": "doublet", "⟨S²⟩_in_ωB97M-V": 0.75}], "run_times": ["search over shapes, conformers and spins, with the learned potential OrbMol-v2, 2 runs (5 to 6 atoms): 17 to 28 s each on 4 vCPUs (AMD EPYC).", "PBE0-D3(BJ) relaxations and vibrations, in the DFT code, 3 runs (1 to 6 atoms): 4 to 81 s each on 4 vCPUs (AMD EPYC, Intel Xeon).", "single points in four functionals, with PBE0's charges and bond orders, in the DFT code, 3 runs (1 to 6 atoms): 7 to 47 s each on 4 vCPUs (AMD EPYC, Intel Xeon).", "CCSD(T) in a triple-zeta basis, and MP2 in a quadruple-zeta one, in the DFT code (6 atoms): 11 s on 8 vCPUs (AMD EPYC).", "CCSD(T) in a triple-zeta basis, and MP2 in a quadruple-zeta one, in the DFT code, 2 runs (1 to 5 atoms): 2 to 53 s each on 4 vCPUs (AMD EPYC).", "PBE0-D3(BJ) single points of the two unrelaxed fragments, in the DFT code (5 atoms): 10 s on 4 vCPUs (AMD EPYC)."]}